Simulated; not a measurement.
{"formula": "CePaN2", "space_group": "R-3m", "property": "relaxed structure and formation energy", "method": {"name": "r²SCAN", "program": "dft", "known_error": "On compounds of Pa to Cm in our tests, with or without rVV10, it missed over 50 measured formation enthalpies by 0.07 to 0.08 eV per atom and 147 volumes by 2.2% on average. Its competing phases and elements may have used any of our builds. Put on one zero, their energies agreed within 0.13 meV per atom in nine of ten, but about one magnetic run in fifty ended in another state."}, "notes": ["A learned potential took the relaxation's first steps, and DFT finished it. No distortion of lower symmetry was looked for, except any that an order of spins or orbitals brings, so the crystal may be unstable against one.", "The values with spin–orbit coupling rest on a further run, with no atom moved and the spins started along c. All the others leave it out. With Pa to Cm we haven't tested the coupling's effect on the formation energy against measurement, and it can differ much between functionals and between programs.", "The hull is built from a list of measured and predicted phases of these elements, in the same method. Most of those were relaxed by a learned potential and then loosely by DFT, which in a few left the potential's cell as it was.", "In our tests the cohesive energies of Th to Cm missed by up to 1 eV per atom.", "The states at the Fermi level are averaged over about 0.1 eV.", "The formation energy is relative to fcc Ce, tetragonal Pa and N₂ molecules.", "Our list of phases has no other structure of this formula, so none was compared.", "Few compounds of Pa have been made, so a missing competing phase is likelier than usual.", "r²SCAN leaves the 4f electron of trivalent Ce at the Fermi level, which can make an insulator a metal. A partly filled 4f shell has several states in r²SCAN, and a calculation can end in one that is up to 0.1 eV per atom above the lowest.", "Protactinium has no stable isotope, so this crystal is radioactive.", "DFT can miss strong correlation in the 5f bands of protactinium, so the real states at the Fermi level may be quite different.", "r²SCAN can give a metal moments that are too large, or that the real one lacks, and can choose the wrong order.", "The moment on Ce is the spin alone, without the orbital moment, which opposes the spin and is usually larger."], "structure": {"cell": {"a": 3.554, "c": 17.335}, "sites": [["Ce", "3a", 0, 0, 0], ["Pa", "3b", 0, 0, 0.5], ["N", "6c", 0, 0, 0.2391]], "relaxed_in": "r²SCAN", "before_relaxation": {"source": "a calculated one, made by putting other elements into a structure from the Materials Project or the Crystallography Open Database and relaxing it with the learned potential PET-OMat", "space_group": "R-3m", "cell": {"a": 3.544, "c": 17.29}, "sites": [["Ce", "3a", 0, 0, 0], ["Pa", "3b", 0, 0, 0.5], ["N", "6c", 0, 0, 0.2413]]}}, "values": {"formation_energy_eV_per_atom": -1.789, "energy_above_hull_meV_per_atom": 0, "cohesive_energy_eV_per_atom": 6.77, "band_gap_eV": 0.0, "states_at_fermi_level_per_eV_per_atom": 0.57, "unenhanced_sommerfeld_coefficient_mJ_per_K2_per_mol_of_atoms": 1.35, "density_g_per_cm3": 10.49, "volume_Å3_per_atom": 15.8, "magnetic_order": "antiferromagnetic", "kind_of_order_is_decided_in_this_method": true, "net_moment_μB_per_formula_unit": 0.0, "formation_energy_with_spin_orbit_eV_per_atom": -1.806, "band_gap_with_spin_orbit_eV": 0.0, "states_at_fermi_level_with_spin_orbit_per_eV_per_atom": 0.62, "dimensions_of_bonding": 3, "is_polar": false, "nearest_neighbours_Å": {"Pa–N": 2.41, "Ce–N": 2.62}, "neighbours": {"Ce": "6 N at 2.62 Å, 6 Pa at 3.54 Å and 6 Ce at 3.55 Å [CeN₆ octahedron, angles 85 to 95°]", "Pa": "6 N at 2.41 Å, 6 Ce at 3.54 Å and 6 Pa at 3.55 Å [PaN₆ octahedron, angles 85 to 95°]", "N": "3 Pa at 2.41 Å and 3 Ce at 2.62 Å"}, "lowest_mixture_of_other_formulas": [{"formula": "Ce5Pa3N8", "space_group": "R-3m", "share_of_atoms": 0.706, "formation_energy_eV_per_atom": -1.775, "structure_is_from": "Alexandria"}, {"formula": "CePa4N5", "space_group": "R-3m", "share_of_atoms": 0.294, "formation_energy_eV_per_atom": -1.783, "structure_is_by_analogy": true}], "energy_above_that_mixture_meV_per_atom": -11}, "notes_on_the_results": {"notes": ["Through its 6 N, Ce shares edges with 6 Ce and 6 Pa, and corners with 6 Pa. Through its 6 N, Pa shares edges with 6 Ce and 6 Pa, and corners with 6 Ce.", "The relaxed crystal is itself among the listed phases, one built by analogy with a form of CeUN₂."]}, "run_times": {"relaxation_and_ground_state": ["r²SCAN single point, 16 runs: from 9 s (4 atoms, 196 k-points, spin-polarised, light settings) to 49 s (8 atoms, 128 k-points, spin-polarised, light settings) on 4 vCPUs (Intel Xeon), summing to 5.5 min.", "r²SCAN single point, 4 runs (spin-polarised): from 22 s (16 atoms, 128 k-points, light settings) to 49 s (16 atoms, 256 k-points, light settings) on 16 vCPUs (Intel Xeon), summing to 2.3 min.", "r²SCAN relaxation, 5 runs (spin-polarised): from 14 s (4 atoms, 784 k-points, 9 steps) to 2.4 min (8 atoms, 2,000 k-points, 4 steps) on 16 vCPUs (Intel Xeon), summing to 5.5 min.", "r²SCAN single point with band energies (8 atoms, 2,000 k-points, bands at 516 k-points, spin-polarised): 40 s on 16 vCPUs (AMD EPYC).", "r²SCAN single point with density of states (8 atoms, 128 k-points, 1,024-point k-mesh for the density of states, spin-polarised): 33 s on 16 vCPUs (Intel Xeon).", "r²SCAN+SOC single point with density of states (8 atoms, 128 k-points, 1,024-point k-mesh for the density of states): 60 s on 16 vCPUs (Intel Xeon).", "Together these used 3.0 vCPU-hours."]}}